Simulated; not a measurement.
{"formula": "LaRh2B2C", "space_group": "I4/mmm", "property": "orbital make-up of the electronic states", "method": {"name": "r²SCAN, with Löwdin's projections of the states", "program": "our DFT code", "known_error": "In our tests on 61 crystals, our DFT code and VASP agreed within 0.05 eV on a centre and 1 point on a share nine times in ten, but another choice of orbitals often changes a share by 10 to 60% of itself, and typically moves a centre by 0.1 eV, or by 0.3 for an early metal's d and 0.7 for a metal's p."}, "notes": ["Our DFT code projects the states on free atoms' orbitals, made orthogonal by Löwdin's method, and our own script averages over energy, so counts and shares are approximate.", "A shell's centre is the mean energy of the middle 80% of its filled states, over all its element's atoms, and its marks are the means around their 10% and 90% points. Its count includes its share of the bonds, so a formally empty shell has one too.", "Energies are from the Fermi level, and states are counted down to −12 eV, or −17 for La 5d, B 2p and C 2p. A shell may have gaps between its marks, so its centre is a mean and needn't be a level. Weight in a distant band can pull a mark far out, and the centre too.", "Densities of states are of both spins, and are converged to about 5%, except beside narrow peaks and in dips. Those at the Fermi level are averaged over about 0.1 eV, so beside a steep edge they take in its tail.", "The rest of the states lies in shells that aren't named, such as most elements' outer s, or in no orbital, as between the atoms. Most metals' empty p shells aren't projected on, so their neighbours' counts and shares take in part of that weight.", "The d shell of La is wide enough to take in part of the neighbours' states, so its weight in the filled states and at the Fermi level can be too high.", "The f shell of La is empty in the free atom, so its count is mixed in from other states, and its weight in the filled states and at the Fermi level depends much on the projection."], "values": {"filled_shells": {"La 5d": {"electrons_per_atom": 1.8, "centre_eV": -3.14, "lower_mark_eV": -10.0, "upper_mark_eV": -0.5}, "La 4f": {"electrons_per_atom": 0.2, "centre_eV": -1.87, "lower_mark_eV": -5.5, "upper_mark_eV": -0.3}, "Rh 4d": {"electrons_per_atom": 8.2, "centre_eV": -2.46, "lower_mark_eV": -5.1, "upper_mark_eV": -0.7}, "B 2p": {"electrons_per_atom": 2.4, "centre_eV": -4.26, "lower_mark_eV": -8.6, "upper_mark_eV": -1.7}, "C 2p": {"electrons_per_atom": 3.3, "centre_eV": -4.01, "lower_mark_eV": -9.0, "upper_mark_eV": -0.6}}, "states_at_the_fermi_level_per_eV_per_atom": 0.33, "mean_states_per_eV_per_atom_in_ranges_from_the_fermi_level": {"−1.5 to 0 eV": 0.86, "−0.3 to 0 eV": 0.43, "0 to 0.3 eV": 0.27, "0 to 1.5 eV": 0.2}, "shares_at_the_fermi_level_percent": {"Rh 4d": 43, "C 2p": 17, "B 2p": 16, "La 5d": 13, "La 4f": 3, "the rest": 8}, "states_at_the_fermi_level_per_eV_per_atom_of_its_element": {"La 5d": 0.25, "La 4f": 0.065, "Rh 4d": 0.43, "B 2p": 0.16, "C 2p": 0.33}}, "structure": {"cell": {"a": 3.885, "c": 10.307}, "sites": [["La", "2a", 0, 0, 0], ["Rh", "4d", 0, 0.5, 0.25], ["B", "4e", 0, 0, 0.3544], ["C", "2b", 0, 0, 0.5]], "relaxed_in": "r²SCAN", "starting_structure": "a calculated one from the Materials Project"}, "ground_state": {"method": "r²SCAN", "program": "our DFT code", "energy_above_hull_meV_per_atom": 0, "magnetic_order": "none"}, "notes_on_the_results": {"notes": ["Within 1.5 eV of the Fermi level the density of states, per eV and atom and averaged over about 0.1 eV, is highest (1.13) at −0.95 eV. It stays above half of that from −1.98 to −0.28 eV. Within 1.5 eV of the Fermi level it is lowest (0.15) at +0.70 eV."]}, "run_times": {"this_property": ["Our DFT code, r²SCAN single point with density of states (6 atoms, 10×10×10 k-mesh, 18×18×18 k-mesh for the density of states): 13 s on 16 vCPUs (AMD EPYC)."]}}